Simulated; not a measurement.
{"formula": "Sr2Pd3AuAl4", "space_group": "P-4m2", "property": "plasma frequency and Fermi velocity", "method": {"name": "r²SCAN", "program": "The DFT code and BoltzTraP2 26.3.1", "known_error": "In our tests on 28 metals, its plasma frequencies missed the measured ones by 13% in the median and were mostly too high, most of all in the magnets Fe and FeSn, at 1.7 and 2.6 times the measured."}, "notes": ["BoltzTraP2 interpolated the bands from 660 irreducible k-points. The sums over the Fermi surface are at 300 K, without spin–orbit coupling. The plasma frequency is Drude's, unscreened. All electrons are taken to have one mean free path λ, which isn't calculated. Correlations that make electrons heavier are left out."], "values": {"plasma_frequency_eV": 4.77, "rms_fermi_velocity_1e5_m_per_s": 5.87, "resistivity_times_mean_free_path_1e-16_ohm_m2": 13.6, "lowest_plasma_frequency_eV": 3.83, "highest_plasma_frequency_eV": 5.17, "resistivity_times_mean_free_path_along_best_axis_1e-16_ohm_m2": 11.1, "resistivity_times_mean_free_path_along_worst_axis_1e-16_ohm_m2": 24.4}, "structure": {"cell": {"a": 4.484, "c": 10.145}, "sites": [["Sr", "2g", 0, 0.5, 0.2463], ["Pd", "1a", 0, 0, 0], ["Pd", "2g", 0, 0.5, 0.6248], ["Au", "1b", 0.5, 0.5, 0], ["Al", "1c", 0.5, 0.5, 0.5], ["Al", "1d", 0, 0, 0.5], ["Al", "2g", 0, 0.5, 0.8771]], "relaxed_in": "r²SCAN", "starting_structure": "a calculated one from the Alexandria database"}, "ground_state": {"method": "r²SCAN", "program": "dft", "energy_above_hull_meV_per_atom": 66, "magnetic_order": "none"}, "notes_on_the_results": {"notes": ["The plasma frequency is 5.17 eV in the ab plane and 3.83 along c, with a root mean square of 4.77. On their own k-mesh, these sums have 0.51 states per eV and atom at the Fermi level.", "The resistivity times λ is 11.1 × 10⁻¹⁶ Ω m² in the ab plane and 24.4 along c, with a harmonic mean of 13.6."]}, "run_times": {"this_property": ["r²SCAN single point with band energies (10 atoms, 216 k-points, bands at 50 k-points): 27 s on 4 vCPUs (AMD EPYC).", "r²SCAN single point with band energies, 6 runs (10 atoms, 216 k-points): from 13 s (bands at 252 k-points) to 45 s (bands at 320 k-points) on 16 vCPUs (AMD EPYC), summing to 2.5 min.", "BoltzTraP2, band interpolation and Boltzmann transport, 4 runs (10 atoms): from 7 s (8 bands, 50 irreducible k-points) to 11 s (9 bands, 660 irreducible k-points) on 4 vCPUs (AMD EPYC), summing to 33 s.", "Together these used 44 vCPU-minutes."]}}